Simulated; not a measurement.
{"formula": "Ag2ZrTeO6", "space_group": "Fm-3m", "property": "spin–orbit splittings at the band edges", "method": {"name": "r²SCAN with spin–orbit coupling", "program": "dft", "known_error": "In our tests on 11 semiconductors with no atom heavier than tellurium, r²SCAN's split-off energies were typically 5% under the measured ones (in Carrier and Wei, arXiv:cond-mat/0403409), while its gaps are usually too narrow, and its spin splittings have had only one test against measurement (Sakano et al., arXiv:1205.3005)."}, "notes": ["The bands, and so the gap, were made self-consistent with spin–orbit coupling, with no atom moved.", "The crystal has an inversion, which with time reversal keeps every level twofold, so no band's spins are split.", "The remaining notes are on the crystal's structure and ground state.", "r²SCAN puts Cu's and Ag's filled d levels too high, so such a compound's gap is typically 0.8 to 1.5 eV too narrow, and can close."], "values": {"r²SCAN_gap_without_the_coupling_eV": 2.27, "r²SCAN_gap_with_the_coupling_eV": 2.23, "valence_top_at": "X", "conduction_bottom_at": "Γ", "valence_spin_splitting_meV": 0, "valence_spin_splitting_coefficient_α_eV_Å": 0, "conduction_spin_splitting_meV": 0, "conduction_spin_splitting_coefficient_α_eV_Å": 0}, "structure": {"cell": {"a": 7.961}, "sites": [["Ag", "8c", 0.25, 0.25, 0.25], ["Zr", "4a", 0, 0, 0], ["Te", "4b", 0.5, 0.5, 0.5], ["O", "24e", 0.2603, 0, 0]], "relaxed_in": "r²SCAN", "starting_structure": "a calculated one from the Alexandria database"}, "ground_state": {"method": "r²SCAN", "program": "dft", "energy_above_hull_meV_per_atom": 36, "magnetic_order": "none"}, "notes_on_the_results": {"notes": ["Without the coupling, neither edge is a threefold level that lies clear of the other bands, so no split-off energy is given."]}, "run_times": {"this_property": ["r²SCAN+SOC single point with band energies (10 atoms, 4×4×4 k-mesh, with a search for the band edges over many further k-points): 5 s on 16 vCPUs (AMD EPYC)."]}}